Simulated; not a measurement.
{"fragment": "Cl", "formula": "Cl", "covered_by": "Ru*, 16 in the cell, or 16.5 a nm²", "face": "CsCl-type RuSi(110)", "about": "Part of a network of reactions for the thermal atomic layer deposition of RuSi on itself. The slab was cut from the crystal at rev-vdW-DF2's lattice (a = 2.931 Å), and is 6.3 Å thick, with its lowest 50% of atoms held and Ru and Si outermost. In rev-vdW-DF2 it had the lowest surface energy of 8 endings of 5 low-index faces that aren't polar, each in its smallest cell, at chemical potentials midway between those of the film's equilibria with its two neighbouring solids. In rev-vdW-DF2's tests of this slab with Cl, CO and an adatom, a finer k-mesh than the energies' moved an energy of adsorption by up to 0.03 eV (1.5%), a wider cell (where the site was the same) by 0.02 eV (1.1%), and more held layers by 0.04 eV (2.2%), where the percentages are of those energies' mean size. The film is taken to be this form of the crystal, though it may grow in another, or be amorphous.", "method": "Plane-wave PAW DFT in our DFT code. rev-vdW-DF2 made the structures and vibrations, from starts that learned potentials proposed, and r²SCAN+rVV10, optB88-vdW and RPBE are single points on those structures. optB88-vdW is close kin to rev-vdW-DF2, so their agreement shows little. RPBE has no dispersion, so it binds large fragments too weakly, to the slab and to each other. A star marks what is adsorbed. Energies are electronic, with no zero-point energy unless they say so. PET-MAD ran with D3 dispersion. The slab is Ru32Si32, with its lowest 32 atoms held, in a cell of 0.97 nm² by 22.5 Å, with a dipole correction. Its k-mesh is 2×2 shifted for structures and 3×3 for energies, which are extrapolated from a Gaussian smearing of 0.2 eV. Each energy had a search for lower electronic states. rev-vdW-DF2's also tested for a magnet, and the other methods have spin only where it found one. But r²SCAN+rVV10, which favours magnets, was tried with spin on this layer in any case. In a bond or a structure the slab's atoms are marked (s) and the layer's (l), and z is from the slab's highest atom under the layer alone. Atoms count as bonded within 1.22 times the sum of their covalent radii plus 0.1 Å, and hollows of different stacking aren't told apart. Wavenumbers are with the slab held still, so by the reduced mass the stretch of a bond to one of its atoms is too low, by up to about half where that atom is much the lighter. The layer is held still too, so the stretch of a heavy atom's bond to one of its light atoms can be several times too low. The layer serves as the surface. Its atoms stay near their places in the lowest arrangement found in which all touch the slab, and none of the slab's moves by over about 1.8 Å. Each energy is taken against that layer alone. Whatever the equation names is added to the whole layer. Whether such a layer would form, or last at a process's temperature, isn't tested here.", "the_layer_alone_in_rev-vdW-DF2": {"copies_by_their_bonds": {"Ru to 2 Ru and 2 Si": 8, "Ru to 2 Ru": 8}, "contacts_of_bonding_length_between_copies": {"Ru–Ru": 44}}, "known_errors": ["Against 9 binding energies of H, O and small molecules on Ru, Rh and Ir, derived from measurements, the mean absolute error was 0.33 eV (29% of the mean size) in rev-vdW-DF2, 0.49 (43%) in r²SCAN+rVV10, 0.33 (29%) in optB88-vdW and 0.29 (25%) in RPBE. In rev-vdW-DF2, all of them were too strong. RPBE's error is mostly that of NH₃ and two alkanes, which it binds too weakly or not at all. In rev-vdW-DF2, 7 differences between them of over 0.2 eV (0.61 on average) were 25% off, and 100% had the right sign. So rev-vdW-DF2 missed our pass mark (0.2 eV and 25%, with differences under 50% off and 85% right in sign). Trends between faces are barely tested. No measured case had a halogen, a precursor or a large ligand, or was on Mo or a compound.", "That check is of clean faces. Among spectators only two values were checked, water's binding among O on Ru and CO's barrier to burning among O on Rh (with 0.44 of a layer, against the measured 0.5), and the mean absolute error was 0.18 eV (20% of the mean size) in rev-vdW-DF2, 0.33 (37%) in r²SCAN+rVV10, 0.18 (21%) in optB88-vdW and 0.27 (30%) in RPBE. These are too few for a pass.", "A lower arrangement may exist. A fragment that is no step's reactant has seldom had such a start.", "Of 161 random states and tops on covered faces, a search twice as long from another seed found one lower by over 0.1 eV for 29 (18%), by 1.12 eV at most, and only a higher one for 25. It found one for 1 of the 2 that had none.", "In 14 random cases with no spin in the narrower cells, VASP's r²SCAN+rVV10 gave the saddles' heights over their two ends within 0.008 eV of this program's on average (1.0% of their mean size), and 0.04 eV at worst."], "search": "The learned potential PET-MAD relaxed 32 starts. Another learned potential relaxed the lowest again, with more starts. DFT relaxed 3 of the proposed structures.", "reaction": "Cl(g) → Cl*", "its_energy_eV": {"covered": {"rev-vdW-DF2": -4.2, "r²SCAN+rVV10": -4.6, "optB88-vdW": -4.12, "RPBE": -3.64, "range": "0.96 eV, 23% of their mean size (0.48 eV without RPBE)", "signs": "agree"}, "clean": {"rev-vdW-DF2": -3.04, "r²SCAN+rVV10": -3.07, "optB88-vdW": -2.99, "RPBE": -2.52}}, "rise_from_the_clean_face_eV": {"rev-vdW-DF2": -1.15, "r²SCAN+rVV10": -1.53, "optB88-vdW": -1.13, "RPBE": -1.12, "range": "0.41 eV, 33% of their mean size (0.40 eV without RPBE)", "signs": "agree"}, "in_rev-vdW-DF2": {"bonded": "Cl to 2 Ru", "bonded_on_the_clean_face": "Cl to 2 Ru", "bonds_to_the_slab_Å": {"Cl1–Ru(l)": [2.32, 2.32]}, "bader_charge_e": -0.38, "work_function_eV": {"the_layer_alone": 5.37, "with_it": 5.28}, "wavenumbers_cm-1": "75 190 292", "structure_Å": "Cl1 0.00 0.00 4.28; Ru(l) -0.76 -1.08 2.38; Ru(l) 0.77 1.08 2.38"}, "doubts": ["Some of these results are doubtful; see the notes after them."], "notes_on_the_results": {"doubts": ["Cl* moves distant atoms of the slab or the layer by up to 0.45 Å, so its energy may include a change of the face itself.", "Cl* had the program's warning on its electronic state: changed order, unconfirmed state.", "The layer alone has a moment in r²SCAN+rVV10 that differs from rev-vdW-DF2's by over 2 μB, so that energy may include the slab's own magnetism.", "The layer alone had the program's warning on its electronic state: lower energy magnetic state, saddle point, unconfirmed state."]}, "run_times": ["a search for a fragment's layers with the learned potential PET-MAD (84 atoms): 1,444 s on 16 vCPUs (AMD EPYC).", "anneals by molecular dynamics, and relaxations with a learned potential, and not DFT (80 atoms): 125 s on one shared H100.", "relaxations with a learned potential, and not DFT, 2 runs (80 to 81 atoms): 1 to 3 s each on one shared H100.", "rev-vdW-DF2 relaxation of a slab in our DFT code, 8 runs (80 to 81 atoms): 65 to 526 s each on 16 vCPUs (AMD EPYC, Intel Xeon).", "rev-vdW-DF2 single point on a slab in our DFT code, with a search for lower electronic states, 3 runs (80 to 81 atoms): 32 to 667 s each on 16 vCPUs (AMD EPYC, Intel Xeon).", "a search for a fragment's poses with the learned potential PET-MAD (81 atoms): 53 s on 16 vCPUs (AMD EPYC).", "r²SCAN+rVV10 single point on a slab in our DFT code, with a search for lower electronic states, 4 runs (80 to 81 atoms): 96 to 3,969 s each on 16 vCPUs (AMD EPYC, Intel Xeon).", "optB88-vdW single point on a slab in our DFT code, with a search for lower electronic states, 2 runs (80 to 81 atoms): 42 to 50 s each on 16 vCPUs (AMD EPYC).", "RPBE single point on a slab in our DFT code, with a search for lower electronic states, 2 runs (80 to 81 atoms): 25 to 59 s each on 16 vCPUs (AMD EPYC, Intel Xeon).", "rev-vdW-DF2 force constants of an adsorbate by finite differences in our DFT code (81 atoms): 132 s on 16 vCPUs (Intel Xeon)."]}